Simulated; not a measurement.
{"formula": "ZnMn3O7", "space_group": "R-3", "property": "Raman spectrum", "method": {"name": "harmonic modes at Γ, from force constants by displacements in r²SCAN+U, and Raman tensors by perturbation theory in PBEsol, with Placzek's formula for a powder's areas at 532 nm and 300 K, off resonance", "program": "The DFT code, with our own scripts for the modes, their symmetries and their areas", "known_error": "In our tests on 11 magnets with a gap, ten of them with a U, half of 62 measured Raman lines were met within 1.2%, and nine in ten within 3.8%."}, "notes": ["Strongest means of largest area. Widths aren't calculated, and a narrow line may stand taller.", "At third order the DFT code takes a magnet only in a GGA without a U, whose gap is usually far too narrow, and the response may then be several times too large. So the lines' areas, the permittivity and any longitudinal frequency are unsettled, and nothing that rests on them counts as a value.", "Only a few kinds of bond are examined in naming a mode's motion, so it may also stretch others.", "Scattering by magnons is left out.", "The remaining notes are on the crystal's structure and ground state.", "In our tests on oxides, the gap in r²SCAN with a U missed measured ones by 0.5 eV on average, and was about as often too wide as too narrow.", "r²SCAN+U can choose the wrong magnetic order, or give one to a crystal that really has none."], "caution": "Some of these results are doubtful; see the notes after them.", "values": {"lines_allowed_by_symmetry": 22, "strongest_line_cm-1": null, "strongest_line_percent_of_area": null, "strongest_line_efficiency_1e-9_per_cm_per_sr": null, "total_efficiency_1e-9_per_cm_per_sr": null, "lines": [{"frequency_cm-1": 133, "symmetry": "Eg", "area_percent_of_strongest": null, "kinetic_energy_and_motion": "Zn 73%, Mn 17%"}, {"frequency_cm-1": 155, "symmetry": "Ag", "area_percent_of_strongest": null, "kinetic_energy_and_motion": "Zn 67%, Mn 21%"}, {"frequency_cm-1": 173, "symmetry": "Eg", "area_percent_of_strongest": null, "kinetic_energy_and_motion": "O 50%, Mn 42%"}, {"frequency_cm-1": 239, "symmetry": "Ag", "area_percent_of_strongest": null, "kinetic_energy_and_motion": "Mn 59%, Zn 24%, O 17%"}, {"frequency_cm-1": 262, "symmetry": "Eg", "area_percent_of_strongest": null, "kinetic_energy_and_motion": "Mn 76%, O 19%"}, {"frequency_cm-1": 274, "symmetry": "Ag", "area_percent_of_strongest": null, "kinetic_energy_and_motion": "Mn 82%, O 18%"}, {"frequency_cm-1": 351, "symmetry": "Eg", "area_percent_of_strongest": null, "kinetic_energy_and_motion": "O 56%, Mn 34%"}, {"frequency_cm-1": 400, "symmetry": "Ag", "area_percent_of_strongest": null, "kinetic_energy_and_motion": "Mn 59%, O 34%"}, {"frequency_cm-1": 400, "symmetry": "Eg", "area_percent_of_strongest": null, "kinetic_energy_and_motion": "Mn 51%, O 47%"}, {"frequency_cm-1": 413, "symmetry": "Ag", "area_percent_of_strongest": null, "kinetic_energy_and_motion": "O 87%"}, {"frequency_cm-1": 473, "symmetry": "Eg", "area_percent_of_strongest": null, "kinetic_energy_and_motion": "O 81%, Mn 18%; stretches Mn–O"}, {"frequency_cm-1": 478, "symmetry": "Ag", "area_percent_of_strongest": null, "kinetic_energy_and_motion": "O 81%, Mn 19%; stretches Mn–O"}, {"frequency_cm-1": 501, "symmetry": "Eg", "area_percent_of_strongest": null, "kinetic_energy_and_motion": "O 91%; stretches Mn–O"}, {"frequency_cm-1": 512, "symmetry": "Ag", "area_percent_of_strongest": null, "kinetic_energy_and_motion": "O 93%; stretches Mn–O"}, {"frequency_cm-1": 527, "symmetry": "Eg", "area_percent_of_strongest": null, "kinetic_energy_and_motion": "O 92%; stretches Mn–O"}, {"frequency_cm-1": 529, "symmetry": "Ag", "area_percent_of_strongest": null, "kinetic_energy_and_motion": "O 82%, Mn 17%; stretches Mn–O"}, {"frequency_cm-1": 570, "symmetry": "Ag", "area_percent_of_strongest": null, "kinetic_energy_and_motion": "O 92%"}, {"frequency_cm-1": 576, "symmetry": "Eg", "area_percent_of_strongest": null, "kinetic_energy_and_motion": "O 89%; stretches Mn–O"}, {"frequency_cm-1": 619, "symmetry": "Ag", "area_percent_of_strongest": null, "kinetic_energy_and_motion": "O 92%; stretches Mn–O and Zn–O"}, {"frequency_cm-1": 638, "symmetry": "Eg", "area_percent_of_strongest": null, "kinetic_energy_and_motion": "O 77%, Mn 23%; stretches Mn–O"}, {"frequency_cm-1": 663, "symmetry": "Eg", "area_percent_of_strongest": null, "kinetic_energy_and_motion": "O 88%; stretches Mn–O"}, {"frequency_cm-1": 708, "symmetry": "Ag", "area_percent_of_strongest": null, "kinetic_energy_and_motion": "O 90%; stretches Mn–O and Zn–O"}], "optical_modes_by_where_symmetry_allows_them": {"Raman": "11Ag + 11Eg", "infrared": "10Au + 10Eu"}, "mean_electronic_permittivity_in_PBEsol": null}, "structure": {"cell": {"a": 7.561, "c": 14.253}, "sites": [["Zn", "6c", 0, 0, 0.1269], ["Mn", "18f", 0.0496, 0.2445, 0.6654], ["O", "6c", 0, 0, 0.2641], ["O", "18f", 0.0445, 0.2378, 0.4002], ["O", "18f", 0.0532, 0.2585, 0.9276]], "relaxed_in": "r²SCAN+U (U = 1.7 eV on Mn)", "starting_structure": "a calculated one from the Materials Project"}, "ground_state": {"method": "r²SCAN+U", "program": "dft", "energy_above_hull_meV_per_atom": 20, "magnetic_order": "ferromagnetic"}, "notes_on_the_results": {"notes": ["By the unsettled areas, the line of largest area, at 708 cm⁻¹ and of symmetry Ag, has an efficiency of 1495 × 10⁻⁹ per cm and steradian, and 59% of the area of all the lines. Together, they have 2528 × 10⁻⁹ per cm and steradian.", "In the vibration at 708 cm⁻¹, with the largest move of an atom taken as 0.1 Å, the first-order changes of length include 0.00 to +0.08 Å for Mn–O (1.85 to 1.97 Å long, and changing most at 1.85) and −0.10 to −0.04 Å for Zn–O (1.95 to 1.96 Å long).", "For the three strongest lines by the unsettled areas, the sites with at least 15% of the kinetic energy are: O3 (80%) in the Ag line at 708 cm⁻¹; O3 (48%) and Mn (34%) in the Eg line at 351 cm⁻¹; Mn (51%) and O1 (24%) in the Eg line at 400 cm⁻¹. An element's sites are numbered in the structure's order.", "With a least direct gap of only 1.54 eV in PBEsol, the Raman strengths are rough, and in our test a gap of 1.2 eV gave ZnO the wrong strongest line. They grow fast as a gap narrows, so any error in the gap shows in them, and a laser of 2.33 eV that is near the real gap, or above it, gives other strengths, by resonance.", "A separate calculation of its harmonic spectrum, by frozen waves, found no imaginary mode at its own wavevectors."]}, "run_times": {"this_property": ["r²SCAN+U finite-difference Γ-point phonons with their ground state (22 atoms, 81 k-points, spin-polarised): 10 min on 16 vCPUs (AMD EPYC).", "PBEsol single point (22 atoms, 50 k-points, spin-polarised): 12 s on 4 vCPUs (AMD EPYC).", "PBEsol single point (22 atoms, 162 k-points, spin-polarised): 10 s on 16 vCPUs (AMD EPYC).", "PBEsol DFPT Raman tensors and χ⁽²⁾ with their ground state (22 atoms, 4×4×4 k-mesh, 6×6×6 k-mesh for the field's response in a reduced basis, spin-polarised): 41 min on 16 vCPUs (AMD EPYC).", "PBEsol single point with band energies, 3 runs (22 atoms, 162 k-points, spin-polarised): from 12 s (bands at 21 k-points) to 19 s (bands at 106 k-points) on 16 vCPUs (AMD EPYC), summing to 44 s.", "Together these used 14 vCPU-hours."]}}